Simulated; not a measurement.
{"formula": "GdV0.75Fe0.25O3", "space_group": "Pnma", "property": "random alloy", "of": {"alloy": "GdV1-xFexO3", "x": 0.25}, "method": {"name": "r²SCAN+U (U = 1 eV on V and 2.5 eV on Fe) on a special quasirandom cell of 80 atoms, at 0 K and without the entropy of mixing; the gap is HSE06's without spin–orbit coupling, from that cell's highest filled level to its lowest empty one", "program": "The DFT code, and icet 4.0 for the arrangement", "known_error": "In our tests on 44 magnetic insulators of 3d metals, HSE06 missed the measured gap, mostly an edge of absorption, by 0.7 eV on average, and was usually too wide."}, "notes": ["The gap is that of one small arrangement, whose outermost levels may lie on a few atoms, so it can differ in a larger cell.", "In our tests two codes' mixing energies differed by up to 1.3 meV per atom, which here would be 0.03 eV in the interaction parameter.", "r²SCAN+U can choose the wrong magnetic order for an end member, or give one to a crystal that really has none.", "The cell holds only 4 Fe atoms, so it is a rough stand-in for a random alloy.", "The distances are means over each shared site's 6 nearest atoms.", "The formation energy is relative to ferromagnetic hcp Gd, V's fitted energy, Fe's fitted energy and O₂'s fitted energy."], "structure": {"cell": {"a": 5.677, "b": 7.611, "c": 5.338}, "sites": [["Gd", "4c", 0.0665, 0.25, 0.4824], [{"V": 0.75, "Fe": 0.25}, "4a", 0, 0, 0], ["O", "4c", 0.4655, 0.25, 0.6037], ["O", "8d", 0.1936, 0.5535, 0.6992]], "relaxed_in": "r²SCAN+U", "starting_structure": "one between the relaxed GdVO3 and GdFeO3, both begun in the structure of GdVO3, which is a calculated one from the Materials Project"}, "values": {"band_gap_eV": 2.16, "mixing_energy_meV_per_atom": 3.7, "interaction_parameter_eV_per_shared_site": 0.098, "formation_energy_eV_per_atom": -3.126, "net_spin_moment_μB_per_atom": 0.0, "mean_sizes_of_spin_moments_in_atomic_spheres_μB": {"Gd": 6.85, "V": 1.45, "Fe": 3.93}, "density_g_per_cm3": 7.41, "volume_Å3_per_atom": 11.53, "volume_above_vegards_law_percent": 0.0, "mean_nearest_neighbour_distances_Å": {"V–O": 2.02, "Fe–O": 2.03}}, "ground_state": {"method": "r²SCAN+U", "program": "dft", "energy_above_hull_meV_per_atom": 4}, "notes_on_the_results": {"notes": ["The cell's spins were started in the antiferromagnetic order that was found for GdFeO3, with its ions' orbitals filled as in the end members. Another cell, which was started in GdVO3's order, gave a mixing energy of 9.9 meV per atom, at x = 0.25. No other start was tried, so a lower state may exist, and a real alloy's spins may be disordered. The mixing energy is taken from each end member's own lowest state, which for GdVO3 is ferrimagnetic.", "The structure is the supercell's average, in GdVO3's symmetry, and the atoms lie up to 0.04 Å from its sites. A learned potential took the relaxation's first steps, and DFT finished it."]}, "run_times": {"this_property": ["r²SCAN+U single point, 12 runs (20 atoms, spin-polarised): from 8 s (24 k-points, light settings) to 2.1 min (180 k-points) on 4 vCPUs, summing to 13 min.", "r²SCAN+U single point, 33 runs (spin-polarised, light settings): from 15 s to 1.8 min (both of those: 20 atoms, 90 k-points) on 16 vCPUs, summing to 22 min.", "r²SCAN+U search for the lowest filling of the orbitals, 3 runs (20 atoms, 18 k-points, spin-polarised, light settings): 48 s to 13 min each on 4 vCPUs (Intel Xeon), summing to 16 min.", "r²SCAN+U relaxation, 2 runs (20 atoms, spin-polarised): 80 s (36 k-points, 9 steps) and 5.1 min (180 k-points, 5 steps) on 4 vCPUs (Intel Xeon).", "r²SCAN+U relaxation (20 atoms, 90 k-points, spin-polarised, 4 steps): 23 s on 16 vCPUs (AMD EPYC).", "r²SCAN+U single point with band energies (20 atoms, 180 k-points, bands at 117 k-points, spin-polarised): 4 s on one H100 GPU.", "r²SCAN+U single point with band energies (20 atoms, 180 k-points, bands at 42 k-points, spin-polarised): 88 s on 4 vCPUs (Intel Xeon Platinum 8488C).", "The learned potential PET-OMat, first guess at the structure, which DFT may not use (20 atoms): 11 s on 4 vCPUs (AMD EPYC).", "r²SCAN+U single point, 27 runs (20 atoms, spin-polarised): from 10 s (36 k-points, light settings) to 52 s (36 k-points) on 4 vCPUs, summing to 11 min.", "r²SCAN+U single point, 22 runs (spin-polarised): from 6 s (20 atoms, 36 k-points, light settings) to 17 min (80 atoms, 48 k-points) on 16 vCPUs, summing to 35 min.", "r²SCAN+U relaxation, 6 runs (spin-polarised): from 16 s (20 atoms, 36 k-points, 5 steps) to 23 min (80 atoms, 3×3×3 k-mesh, 8 steps) on 16 vCPUs, summing to 38 min.", "r²SCAN+U single point with band energies, 4 runs (spin-polarised): from 36 s (20 atoms, 180 k-points, bands at 102 k-points) to 12 min (80 atoms, 48 k-points, bands at 7 k-points) on 16 vCPUs, summing to 25 min.", "The learned potential PET-OMat, relaxations of the shaken end members, with the choice of their supercell, 2 runs (80 atoms): 27 to 28 s each on 4 vCPUs (AMD EPYC).", "icet and the learned potential PET-OMat, search for a special quasirandom structure, and its relaxation to start DFT from, 2 runs (80 atoms): 32 to 34 s each on 4 vCPUs (AMD EPYC).", "r²SCAN+U relaxation, unconverged, 5 runs (80 atoms, 3×3×3 k-mesh, spin-polarised, 6 steps): 26 to 86 min each on 16 vCPUs, summing to 4.7 h.", "HSE06 single point (80 atoms, 8 k-points, spin-polarised): 14 min on 32 vCPUs (Intel Xeon).", "Together these used 118 vCPU-hours and 4 s of an H100.", "Its runs, timed or not, include those on its pure end members."]}}